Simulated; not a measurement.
{"formula": "NaAlGe", "space_group": "P4/nmm", "property": "Bader charges", "method": {"name": "r²SCAN, with Bader's analysis of the density", "program": "our DFT code", "known_error": "In our tests on over 100 crystals, our DFT code's and VASP's mean charges of an element differed by 0.01 e in the median, and by about 0.3 e at most, in perchlorates, where our DFT code's match a calculation with all the electrons."}, "notes": ["A Bader charge is not an oxidation state: in a salt it's usually smaller, and in an alloy it also counts how the atoms share the space.", "Our own script averages the atoms' charges, and gives any maximum of the density on a bond between two like atoms of a non-metal or metalloid to those atoms.", "Electrons between the atoms, as in an electride, count as an atom's unless the density has a maximum there."], "caution": "The crystal's structure or ground state is in some doubt; see the notes after the results.", "structure": {"origin_choice": 2, "cell": {"a": 4.144, "c": 7.357}, "sites": [["Na", "2c", 0.25, 0.25, 0.3614], ["Al", "2a", 0.75, 0.25, 0], ["Ge", "2c", 0.25, 0.25, 0.7863]], "relaxed_in": "r²SCAN", "starting_structure": "a measured one from the Crystallography Open Database"}, "values": {"mean_charges_e": {"Na": 0.82, "Al": 1.64, "Ge": -2.46}, "mean_basin_volumes_Å3": {"Na": 10.3, "Al": 9.5, "Ge": 43.3}}, "ground_state": {"method": "r²SCAN", "program": "our DFT code", "energy_above_hull_meV_per_atom": 0, "magnetic_order": "none"}, "notes_on_the_results": {"notes": ["The remaining notes are on the crystal's structure and ground state.", "The ground state's bands, in r²SCAN, touch or overlap only slightly, and that functional can close a real gap."]}, "run_times": {"this_property": ["Our DFT code, r²SCAN single point with Bader charges (6 atoms, 720 k-points): 11 s on 4 vCPUs (AMD EPYC)."]}}